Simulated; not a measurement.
{"step": "Al(C2H5)3* + RhF6* → Al(C2H5)3F* + RhF5*", "face": "RhAl(110)", "about": "Part of a network of reactions for the thermal atomic layer deposition of RhAl on itself. The slab was cut from the crystal at rev-vdW-DF2's lattice (a = 2.990 Å), and is 6.4 Å thick, with its lowest 50% of atoms held and Al and Rh outermost. In rev-vdW-DF2 it had the lowest surface energy of 8 endings of 5 low-index faces that aren't polar, each in its smallest cell, at chemical potentials midway between those of the film's equilibria with its two neighbouring solids. In rev-vdW-DF2's tests of this slab with Cl, CO and an adatom, a finer k-mesh than the energies' moved an energy of adsorption by up to 0.04 eV (2.3%), a wider cell (where the site was the same) by 0.009 eV (0.5%), and more held layers by 0.06 eV (3.7%), where the percentages are of those energies' mean size.", "method": "Plane-wave PAW DFT in our DFT code. rev-vdW-DF2 made the structures and vibrations, from starts that learned potentials proposed, and r²SCAN+rVV10, optB88-vdW and RPBE are single points on those structures. optB88-vdW is close kin to rev-vdW-DF2, so their agreement shows little, and RPBE has no dispersion, so it binds large fragments too weakly. A star marks what is adsorbed. Each fragment is alone in its cell on a clean face, where a film that grows is crowded and rough. Energies are electronic, with no zero-point energy unless they say so. The slab is Al56Rh56, with its lowest 56 atoms held, in a cell of 1.77 nm² by 25 Å, with a dipole correction. Its k-mesh is 2×2 shifted for structures and 2×2 shifted for energies, which are extrapolated from a Gaussian smearing of 0.2 eV. Each energy had a search for lower electronic states. rev-vdW-DF2's also tested for a magnet, and the other methods have spin only where it found one. Wavenumbers are with the slab held still, so by the reduced mass the stretch of a bond to one of its atoms is too low, by up to about half where that atom is much the lighter. Reactants and products are each at their lowest found, and apart, from runs that aren't among those timed here. For a metal complex that any cycle doses, a whole silane, H2, O2, O3 and N2O, that is only among the forms in which it lands from the gas. Atoms count as bonded within 1.22 times the sum of their covalent radii plus 0.1 Å, and hollows of different stacking aren't told apart.", "search": "The learned potential PET-MAD began 36 scans and 80 guesses with the bonds half made, and refined the lowest, which it also tried at 24 other places. Another learned potential climbed from 32 copies of the lowest tops. DFT tried 2 of the lowest paths, and a lower one may exist. Moves between sites and conformers are taken to be faster than the step. One calculator jumped between all these structures, which is the likely cause of any warning on its trajectory's energy.", "known_errors": ["Against 15 barriers of small molecules on Ru, Rh, Ir and NiAl, derived from measurements (three are those of functionals that match molecular beams, one of them RPBE), the mean absolute error was 0.41 eV (46% of the mean size) in rev-vdW-DF2, 0.50 (55%) in r²SCAN+rVV10, 0.35 (39%) in optB88-vdW and 0.16 (18%) in RPBE. On average rev-vdW-DF2 put the 7 from the gas 0.56 eV (77%) too low, the 5 splittings on the surface 0.29 eV (31%) too low and the 3 recombinations 0.28 eV (22%) too high. In rev-vdW-DF2, 29 differences between them of over 0.2 eV (0.87 on average) were 58% off, and 86% had the right sign. So rev-vdW-DF2 missed our pass mark (0.2 eV and 25%, with differences under 50% off and 85% right in sign). RPBE met it. Trends between faces are barely tested. No measured case had a halogen, a precursor or a large ligand, or was on Mo or a silicide.", "In all 26 whole reactions that were checked against tabulated enthalpies (of metal halides, carbonyls and RuO₄), all four methods put the way from the gaseous precursor to the film too far uphill, by a mean 1.6 to 1.9 eV a molecule (47% to 57% of the mean size). Their spread doesn't show this error, and how it's shared among the steps is unknown.", "A random 162 steps were searched again on PET-MAD alone, about three times as hard and from another seed. In rev-vdW-DF2 its top was over 0.1 eV lower (about 14% of a typical barrier) in 24, and that much higher in 11. Only 10 of the lower ones were converged saddles that lead to the products, and those were at most 0.5 eV lower.", "As a test of the program alone, VASP made r²SCAN+rVV10 single points on the same structures for 1099 steps of smaller fragments without spin. Its barriers differed from our DFT code's by a mean 0.004 eV (0.6% of their mean size), and by at most 0.03."], "outcome": "The top is a saddle that was converged on DFT's forces, with a negative curvature along its mode. DFT relaxations from its two sides gave the structures before and after it. Those could stop at 0.05 eV/Å, so either may be a shelf and no true minimum. The saddle's mode hardly changes the reacting Rh–F or Al–F distance, so it's mainly another motion, such as a turn, a slide or an approach to the slab.", "top_above_the_reactants_eV": {"rev-vdW-DF2": -1.1, "r²SCAN+rVV10": -1.28, "optB88-vdW": -1.08, "RPBE": -0.58, "range": "0.70 eV, 69% of their mean size (0.20 eV without RPBE)"}, "reaction_energy_eV": {"rev-vdW-DF2": -3.82, "r²SCAN+rVV10": -4.23, "optB88-vdW": -3.85, "RPBE": -3.38, "range": "0.85 eV, 22% of their mean size (0.41 eV without RPBE)", "signs": "agree"}, "rates": {"about": "By transition-state theory, at kT/h over the highest in free energy of the top and the two sides, with no tunnelling, diffusion or count of equivalent paths. Where two fragments meet, a constant is per site, and is to be multiplied by both coverages. The adsorbate's atoms vibrate harmonically on a rigid slab, with imaginary modes and those under 50 cm⁻¹ raised to that, which understates the entropy of what is loosely bound.", "°C": [200, 300, 400], "forward": "In every method its free energy only falls, so it's at the theory's ceiling of kT/h, about 1e13 per s.", "backward": {"rev-vdW-DF2_zero_point_change_to_the_top_eV": 0.03, "rev-vdW-DF2_prefactor_over_the_top_at_300_°C_per_s": "1.0e+12", "log10_rate_constant_per_s": {"rev-vdW-DF2": [-27.2, -20.0, -14.9], "r²SCAN+rVV10": [-31.5, -23.5, -17.9], "optB88-vdW": [-27.5, -20.2, -15.1], "RPBE": [-22.5, -16.1, -11.6], "range": [9.0, 7.4, 6.3], "range_without_RPBE": [4.3, 3.5, 3.0]}}}, "in_rev-vdW-DF2": {"apart": {"Al(C2H5)3*": "Al to 1 Al and 2 Rh; C to 1 Rh", "RhF6*": "Rh to 1 Al; F to 1 Al (×3)", "Al(C2H5)3F*": "Al to 2 Al and 2 Rh; C to 1 Rh (×2); F to 1 Al", "RhF5*": "Rh to 1 Rh; F to 1 Al (×4)"}, "along_the_path": {"before": {"eV_against_the_top_on_the_structures_mesh": -0.14, "parting_Rh23–F28_Å": 2.33, "forming_Al1–F28_Å": 3.62, "bonded": "Al to 1 Al and 2 Rh; C to 1 Rh (×2); Rh to 1 Rh; F to 1 Al (×3)"}, "top": {"eV_against_the_top_on_the_structures_mesh": 0.0, "parting_Rh23–F28_Å": 2.31, "forming_Al1–F28_Å": 3.43, "bonded": "Al to 1 Al and 2 Rh; C to 1 Rh (×2); Rh to 1 Rh; F to 1 Al (×3)"}, "after": {"eV_against_the_top_on_the_structures_mesh": -3.89, "parting_Rh23–F28_Å": 3.87, "forming_Al1–F28_Å": 1.83, "bonded": "Al to 2 Al and 2 Rh; C to 1 Rh (×2); Rh to 2 Al and 2 Rh; F to 1 Al (×4); F to 1 Rh; F to 2 Al"}}, "at_the_top": {"bonds_to_the_slab_Å": {"Al1–Rh(s)": [2.48, 2.57], "Al1–Al(s)": [2.69], "C9–Rh(s)": [2.27], "C16–Rh(s)": [2.31], "Rh23–Rh(s)": [2.94], "F27–Al(s)": [1.81], "F28–Al(s)": [1.77], "F29–Al(s)": [1.76]}, "own_bonds_Å": {"Al1–C2": 1.99, "C2–C5": 1.53, "C9–C12": 1.53, "Al1–C16": 2.14, "Al1–H18": 1.98, "C16–C19": 1.53, "Rh23–F24": 1.89, "Rh23–F25": 1.9, "Rh23–F26": 1.87, "Rh23–F27": 2.17, "Rh23–F28": 2.31, "Rh23–F29": 2.24}, "bader_charge_e": -1.85, "bader_charges_e": {"Al1": 2.0, "C2": -0.66, "C5": 0.02, "C9": -0.29, "C12": 0.02, "C16": -0.5, "C19": 0.02, "Rh23": 1.52, "F24": -0.55, "F25": -0.54, "F26": -0.5, "F27": -0.82, "F28": -0.83, "F29": -0.82}, "work_function_eV": {"clean": 5.02, "with_it": 5.57}, "d_band_centre_of_the_bonded_atoms_when_clean_eV": -1.62, "largest_move_of_a_slab_atom_Å": 0.27, "wavenumbers_cm-1": "39i 43 53 62 67 74 76 88 96 100 118 124 136 151 169 172 176 188 197 201 211 217 223 228 233 237 249 254 268 279 304 307 316 360 414 445 470 492 554 563 573 585 587 602 610 885 903 906 936 947 958 972 988 998 1155 1156 1162 1191 1201 1214 1354 1356 1363 1380 1390 1393 1407 1408 1424 1425 1439 1445 2588 2663 2855 2893 2901 2907 2923 2946 2961 2973 2976 2977 2987 2994 3109", "structure_Å": "Al1 0.00 0.00 1.98; C2 0.43 -1.24 3.47; H3 1.46 -1.03 3.79; H4 -0.21 -0.93 4.33; C5 0.28 -2.75 3.24; H6 0.53 -3.33 4.14; H7 0.95 -3.11 2.44; H8 -0.75 -3.05 2.95; C9 -2.49 -0.66 2.10; H10 -1.90 -1.38 2.68; H11 -3.40 -1.28 1.86; C12 -2.94 0.49 3.00; H13 -2.11 1.12 3.37; H14 -3.61 1.20 2.49; H15 -3.47 0.10 3.88; C16 1.26 1.68 2.35; H17 1.20 2.77 2.32; H18 0.43 1.57 3.11; C19 2.60 1.27 2.99; H20 2.91 0.24 2.77; H21 3.39 1.93 2.61; H22 2.57 1.38 4.09; Rh23 -1.05 4.90 2.64; F24 -2.83 5.01 3.27; F25 -0.56 3.48 3.80; F26 -0.23 6.18 3.74; F27 0.94 4.67 1.79; F28 -1.77 2.92 1.70; F29 -1.57 6.92 1.82; Al(s) 1.06 -1.21 -0.17; Rh(s) 1.03 1.37 0.08; Rh(s) -1.53 -0.33 0.07; Rh(s) -1.46 4.94 -0.27; Al(s) 1.01 4.08 0.09; Al(s) -1.44 2.32 0.07; Al(s) -1.46 7.52 0.17"}}, "notes": ["RhF6* is taken as it lands from the gas, with no full bond from its Rh to the slab. A form with one may be much lower, and may be the one in which it lands on another face.", "Whatever has over nine atoms other than H is in a wider cell than the rest. Each energy is taken against its own cell's clean slab.", "Past the top further bonds part, to give Al(C2H5)2F* + RhF4* + C2H5* + F*, so the path doesn't end at the equation's products, and any backward rate follows only from detailed balance.", "In rev-vdW-DF2, r²SCAN+rVV10, optB88-vdW, RPBE the top lies below the reactants or the products, so the barrier is only the rise to the higher of those."], "doubts": ["Some of these results are doubtful; see the notes after them."], "notes_on_the_results": {"doubts": ["Al(C2H5)3F* is 0.16 eV higher in rev-vdW-DF2 in the lowest pose found with no bond past the usual limit.", "The minimum just before the top, with the reactants side by side, lies 1.24 eV below them apart, so the barrier from there is that much higher."]}, "run_times": ["a search for a fragment's poses with the learned potential PET-MAD (134 atoms): 1,546 s on 16 vCPUs (AMD EPYC).", "a search for a step's saddles with the learned potential PET-MAD (141 atoms): 8,830 s on 16 vCPUs (Intel Xeon).", "rev-vdW-DF2 search for a saddle and its ends in our DFT code, with the learned potential PET-MAD choosing the steps (141 atoms): 9,168 s on 16 vCPUs (Intel Xeon).", "rev-vdW-DF2 relaxation of a slab in our DFT code (112 atoms): 67 s on 16 vCPUs (AMD EPYC).", "rev-vdW-DF2 single point on a slab in our DFT code, with a search for lower electronic states, 3 runs (112 to 141 atoms): 44 to 496 s each on 16 vCPUs (AMD EPYC).", "r²SCAN+rVV10 single point on a slab in our DFT code, with a search for lower electronic states, 2 runs (112 to 141 atoms): 207 to 228 s each on 16 vCPUs (AMD EPYC).", "optB88-vdW single point on a slab in our DFT code, with a search for lower electronic states, 2 runs (112 to 141 atoms): 58 to 203 s each on 16 vCPUs (AMD EPYC, Intel Xeon).", "RPBE single point on a slab in our DFT code, with a search for lower electronic states, 2 runs (112 to 141 atoms): 45 to 60 s each on 16 vCPUs (AMD EPYC).", "searches for saddles and their ends with a learned potential, and not DFT (141 atoms): 48 s on one shared H100.", "rev-vdW-DF2 force constants of an adsorbate by finite differences in our DFT code, 5 runs (141 atoms): 679 to 1,927 s each on 16 vCPUs (AMD EPYC, Intel Xeon)."]}